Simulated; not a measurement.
{"title": "A matched pair for the selective deposition of Ru: RuCp₂, with no inhibitor, on nitrided Si and on SiO₂", "precursor": "RuCp₂ [bis(cyclopentadienyl)ruthenium]", "co-reactant": "H₂ [hydrogen]", "series": ["Selective deposition: RuCp₂ [bis(cyclopentadienyl)ruthenium], with no inhibitor, on two surfaces. The first is each member in turn, and the second is amorphous SiO₂ with 4.1 OH per nm²", "Selective deposition: each precursor, with no inhibitor, on two surfaces. The first is Si(100)-(2×1), with one NH₂ and one H on each dimer, and every NH₂ on the same side of the row, and the second is amorphous SiO₂ with 4.1 OH per nm²"], "method": "Plane-wave PAW DFT, on periodic slabs. Learned potentials quenched any glass and proposed the poses and paths, and r²SCAN+rVV10 refined the lowest, so it gives the structures, bond lengths and charges. The other functionals' energies are single points on those structures, with hybrids only where the slab has a gap. A lower pose or path may exist, and only a few sorts of first reaction were searched.", "known_errors": "Such calculations failed our test of whether they predict a measured selectivity. A kinetic rule, which we fixed beforehand, turned their energies into a call of growth on one surface, on the other, or with no selectivity. It was right for 22 of 50 published cases (44%), where always saying “no selectivity” is right for 25. Of the 25 selective cases it got 6 and had 3 backwards, and it called 9 of the other 25 selective. Where all the functionals agreed it was right for 19 of 38. On 24 further cases it got 11, as does that same guess. This tests the slabs, the energies and that rule together, and says nothing of any one energy's accuracy. The simpler comparisons of rates that are given here weren't tested themselves, and neither they nor the methods' agreement should be read as a forecast of whether or where a film grows. Each surface is one small, ideal patch, which is taken to stay as it is. A rate is that of the most reactive site that was found, however scarce, so a face with few such sites can seem as reactive as one with many. Steps, grain boundaries, dirt, later reactions, the precursor's decomposition in the gas and the growth of nuclei are left out, so a ratio of first steps' rates isn't a film's selectivity. This method's transition states missed our check against measurements: r²SCAN+rVV10 put 18 of 19, mostly of small molecules on silicon and metals, lower against the gas than experiments do, and was off by 0.38 eV on average (76% of their mean size, or 3.7 decades in a rate at 250 °C), and rev-vdW-DF2 by 0.30 eV (59%). A second check judged r²SCAN+rVV10's mean errors by pass marks that we fixed beforehand. Its measurements are mostly of small molecules, and its desorptions mostly of weakly bound ones, near 200 K. The 55 free-energy barriers to desorption from metals were 22% off, mostly too high, which passes, but is no better than guessing one value for all (rev-vdW-DF2 was 30% off, mostly too low, and misses). Without Au and Ag r²SCAN+rVV10's error is 32%, which would miss. The 31 on bare oxides and graphite were 18% off, which passes (rev-vdW-DF2 was 29% off, and misses). The 20 prefactors of desorption were 1.5 decades off, mostly too high, which only just passes, but is no better than guessing one value for all. The 16 free-energy barriers to a first reaction on metals were 26% off, mostly too low, which misses (rev-vdW-DF2 was 26% off, mostly too low, and misses). The 14 free-energy barriers to a layer's decomposition on metals were 51% off, mostly too high, which misses, and is no better than guessing one value for all (rev-vdW-DF2 was 50% off, and misses). The worst was four times too high, in a perfect layer that left its fragments no free site, and 3 more layers gave no value. The 10 chances that a precursor reacts at a collision were 4.2 decades off, too high in 8, which misses, and is no better than guessing one value for all (rev-vdW-DF2 was 4.0 decades off, too high in 8, and misses). About half of those references are our estimates from the dose that saturates a face, whereas the calculation is for its best site. The 12 chances that H₂ or CH₄ reacts at a collision with a metal were 1.6 decades off, too high in 12, which passes (rev-vdW-DF2 was 1.0 decades off, too high in 10, and passes). The 43 full layers' densities were 27% off, which misses. On metals the outcome was right for 42 of 43 molecules that react on heating, and 18 of 27 that leave whole, which misses. Another 5 of its slowest cases hadn't ended. No rate was checked for a precursor of Mo, Ru or Hf, on a native oxide, or for any precursor on a layer. The SiO₂ slab isn't in its lowest form. The values here count from the slab as it was prepared, unless they say otherwise.", "definitions": "Energies are electronic ones, in eV, with no zero-point term. A binding energy, a top and a reaction energy count from the surface and the molecule apart, and are negative where they lie lower. A reaction's top is its highest saddle, or what stands in for one, and its products may lie higher still. Its barrier is that top above the whole molecule's bound state, as it's given. No barrier was searched between that state and the gas or a path's start, so the desorption barrier is taken as the binding's size. A reaction's values are those of the site where its path was followed, and its product may lie lower at another. A table of the fastest reaction's rates takes each method's own fastest at each temperature. A star marks what is bound to the surface, and ·H a molecule or ligand that has taken up a hydrogen.", "rates": {"about": "Rates are by transition-state theory, from each named method's energies on r²SCAN+rVV10's structures, with a value for each temperature. The spread is the range of the methods' logarithms. rev-vdW-DF2 and optB88-vdW are close kin, so their agreement shows little. Gases are ideal, with their translation, rigid rotation, symmetry number and spin. Calculated vibrations are r²SCAN+rVV10's harmonic ones, of the whole molecule and of the surface's light atoms that it engages. A small imaginary one counts as real, and any under 50 cm⁻¹ is raised to that. Estimated vibrations come from a rule of ours, which turns a gas's rigid motions into soft vibrations and is fitted to calculated ones, so their prefactors are only typical ones. On 919 calculated states, most of them outside that fit, it misses the free energy's thermal part by 12% on average (about 13-fold in a rate at 280 °C), and by far more with bulky ligands, so it's shifted to match a like calculated state where there is one. Every site is taken to cover 0.2 nm², to match the calculated one, to ignore its neighbours and to trap each molecule that strikes it while it's empty. Desorption follows from that by detailed balance. “At once” marks a constant over kT/h, about 10¹³ s⁻¹, where this theory fails and no spread is given. A reaction's rate is how fast an unreacted site is converted for good, if that were its only reaction. A product can fall back until its by-product leaves, or until a further step uses it up, which is assumed to take a second. Only the time that a site spends unreacted is counted, so a rate can exceed that step's. The rate includes the wait for a molecule, so it can't exceed the collisions, and methods that all reach that limit may still differ on the barrier. Tunnelling, other conformers and a weakly bound molecule's free gliding are left out, so the spread isn't the whole error. These are single steps on an ideal face, and not rates of growth.", "celsius": [150, 250, 350], "pressures_Pa": {"precursor": 10, "co-reactant": 100}}, "surfaces": {"nitrided Si": {"is": "Si(100)-(2×1), with one NH₂ and one H on each dimer, and every NH₂ on the same side of the row", "slab's_band_edges_from_the_vacuum_eV": {"r²SCAN+rVV10": {"highest_filled": -4.52, "lowest_empty": -3.01}, "HSE06-D3(BJ)": {"highest_filled": -4.82, "lowest_empty": -2.85}}}, "SiO₂": {"is": "amorphous SiO₂ with 4.1 OH per nm²", "note": "This is one patch of 1.5 nm² of one glass, whose sites differ from each other and from other patches'. It has strained small rings, and hollows about 5 Å deep.", "slab's_band_edges_from_the_vacuum_eV": {"r²SCAN+rVV10": {"highest_filled": -8.15, "lowest_empty": -1.93}, "HSE06-D3(BJ)": {"highest_filled": -9.09, "lowest_empty": -1.75}}}}, "precursor_on_the_clean_surfaces": {"nitrided Si": {"cell": "1.18 nm², 88 atoms before the gas, 2×2 k-points and 510 eV", "whole_molecule": {"shortest_distances_Å": {"its Ru to the face's H": 2.75}, "binding_energy_eV": {"r²SCAN+rVV10": -0.69, "rev-vdW-DF2": -0.61, "optB88-vdW": -0.78, "HSE06-D3(BJ)": -0.72, "ωB97M-V": -0.75, "spread": "0.17 eV (25%)"}, "vibrations": "calculated", "desorption": {"log10_prefactor_per_second_at_250_C": 16.5, "log10_rate_constant_per_second": {"r²SCAN+rVV10": [9.7, 11.0, 11.9], "rev-vdW-DF2": [10.5, 11.7, 12.4], "optB88-vdW": [8.6, 10.1, 11.1], "HSE06-D3(BJ)": [9.2, 10.6, 11.6], "ωB97M-V": [9.0, 10.4, 11.4], "spread": [1.9, 1.6, 1.3]}}}, "fastest_reaction_by_r²SCAN+rVV10_at_250_C": {"equation": "N–H* + RuCp₂ → N–Ru(C₅H₅)* + CpH", "doubts": ["Its rate, and any one energy for its whole equation, let the by-product leave as the product takes its settled form, which has more bonds to the face. No barrier to that was searched for, so the rate is an upper limit.", "Some of these results are doubtful; see the notes after them."], "sort": "exchange of its C₅H₅ with the face's N–H", "lengths_at_its_top_Å": {"N–H, parting": 1.42, "H–C, forming": 1.29, "Ru–N, forming": 2.13}, "barrier_eV": {"r²SCAN+rVV10": 2.32, "rev-vdW-DF2": 2.19, "optB88-vdW": 2.15, "HSE06-D3(BJ)": 2.49, "ωB97M-V": 2.81, "spread": "0.66 eV (28%)"}, "top_eV": {"r²SCAN+rVV10": 1.63, "rev-vdW-DF2": 1.57, "optB88-vdW": 1.38, "HSE06-D3(BJ)": 1.77, "ωB97M-V": 2.06, "spread": "0.68 eV (42%)"}, "reaction_energy_with_the_by_product_in_the_gas_eV": {"r²SCAN+rVV10": 1.61, "rev-vdW-DF2": 1.48, "optB88-vdW": 1.36, "HSE06-D3(BJ)": 1.65, "ωB97M-V": 1.88, "spread": "0.52 eV (32%)"}, "vibrations": "calculated and estimated", "log10_prefactor_per_second_at_250_C": 13.5, "notes_on_the_results": {"doubts": ["A stretch of its way has no located saddle, and a higher one may lie there."]}}, "log10_rate_of_the_fastest_reaction_per_site_per_second": {"r²SCAN+rVV10": [-18.1, -14.5, -12.0], "rev-vdW-DF2": [-17.4, -13.9, -11.5], "optB88-vdW": [-15.1, -12.0, -9.9], "HSE06-D3(BJ)": [-19.2, -15.3, -12.7], "ωB97M-V": [-23.2, -18.6, -15.5], "spread": [8.1, 6.6, 5.6]}, "other_reactions": [{"equation": "Si–H* + RuCp₂ → Si–Ru(C₅H₅)* + CpH", "r²SCAN+rVV10": {"top_eV": 1.61, "reaction_energy_with_the_by_product_in_the_gas_eV": 1.8, "the_same_with_the_product_settled_to_a_lower_form_which_the_rates_do_not_use_eV": 1.68}}]}}, "co_reactant_on_what_the_precursor_leaves_at_250_C": {"SiO₂": {"the_fragment": "It's the product of O–H* + RuCp₂ → O–Ru(C₅H₅)* + CpH. The fragment is taken as given. An atom that is called the face's may be the fragment's.", "cell": "1.45 nm², 111 atoms before the gas, 1×1 k-points and 540 eV", "whole_molecule": {"shortest_distances_Å": {"its H to the face's Ru": 1.76}, "its_most_stretched_bond": "H–H, by 13%", "bader_charge_of_the_bound_molecule_e": -0.02, "binding_energy_eV": {"r²SCAN+rVV10": -0.39, "rev-vdW-DF2": -0.32, "optB88-vdW": -0.32, "HSE06-D3(BJ)": -0.38, "ωB97M-V": -0.4, "spread": "0.08 eV (21%)"}, "vibrations": "calculated", "desorption": {"log10_prefactor_per_second_at_250_C": 15.2, "log10_rate_constant_per_second": {"r²SCAN+rVV10": [11.8, 12.4, 12.9], "rev-vdW-DF2": [12.6, "at once", "at once"], "optB88-vdW": [12.6, "at once", "at once"], "HSE06-D3(BJ)": [11.9, 12.5, 13.0], "ωB97M-V": [11.7, 12.3, 12.8], "spread": [0.9, null, null]}}}, "fastest_reaction_by_r²SCAN+rVV10_at_250_C": {"equation": "Ru(C₅H₅)* + H₂ → RuH* + CpH", "doubts": ["Some of these results are doubtful; see the notes after them."], "sort": "transfer of its hydrogen to the fragment's C₅H₅", "lengths_at_its_top_Å": {"H–H, parting": 3.1, "H–C, forming": 1.1, "Ru–H, forming": 1.58}, "barrier_eV": {"r²SCAN+rVV10": 1.33, "rev-vdW-DF2": 1.29, "optB88-vdW": 1.24, "HSE06-D3(BJ)": 1.42, "ωB97M-V": 1.52, "spread": "0.28 eV (21%)"}, "top_eV": {"r²SCAN+rVV10": 0.94, "rev-vdW-DF2": 0.97, "optB88-vdW": 0.92, "HSE06-D3(BJ)": 1.04, "ωB97M-V": 1.13, "spread": "0.21 eV (22%)"}, "reaction_energy_with_the_by_product_in_the_gas_eV": {"r²SCAN+rVV10": 4.0, "rev-vdW-DF2": 4.14, "optB88-vdW": 4.1, "HSE06-D3(BJ)": 3.87, "ωB97M-V": 3.74, "spread": "0.40 eV (10%)"}, "the_same_with_the_product_settled_to_a_lower_form_which_the_rates_do_not_use_eV": {"r²SCAN+rVV10": 2.6, "rev-vdW-DF2": 2.95, "optB88-vdW": 2.92, "HSE06-D3(BJ)": 2.49, "ωB97M-V": 2.49, "spread": "0.46 eV (18%)"}, "desorption_barrier_of_the_by_product_eV": {"r²SCAN+rVV10": 4.0, "rev-vdW-DF2": 4.05, "optB88-vdW": 4.04, "HSE06-D3(BJ)": 3.75, "ωB97M-V": 3.51, "spread": "0.54 eV (14%)"}, "vibrations": "calculated", "log10_prefactor_per_second_at_250_C": 12.4, "notes_on_the_results": {"doubts": ["By r²SCAN+rVV10 at 250 °C its product mostly falls back, so its rate rests on the assumed further step, and would be higher if that is quicker.", "Another proposed path, which might be lower, came to nothing in DFT."]}}, "log10_rate_of_the_fastest_reaction_per_site_per_second": {"r²SCAN+rVV10": [-12.3, -11.9, -11.7], "rev-vdW-DF2": [-13.2, -12.7, -12.3], "optB88-vdW": [-12.9, -12.4, -12.1], "HSE06-D3(BJ)": [-13.6, -12.9, -12.5], "ωB97M-V": [-15.0, -14.1, -13.5], "spread": [2.7, 2.2, 1.8]}, "other_reactions": [{"equation": "Ru(C₅H₅)* + H₂ → RuH(C₅H₅)* + H*, with that H on an atom that held the fragment", "r²SCAN+rVV10": {"top_eV": 0.51, "reaction_energy_eV": 0.4}, "notes_on_the_results": {"doubts": ["At 250 °C its product mostly falls back."]}}]}}, "comparison": {"about": "These are calculated steps on ideal slabs, and no forecast of whether or where a film grows, even where the methods agree. A rule that we built on such steps called 22 of 50 published cases of selective deposition rightly (44%), where always saying “no selectivity” gets 25. What follows comes from the same states as the rates above. The precursor's uptake is how often an empty site gains it for at least a second. Where the bound molecule stays that long, every collision is assumed to count, less any that a calculated saddle before that state turns back. Otherwise it's the collisions times the chance of its likeliest reaction that leaves its central atom there. It has a range where a product can fall back or carry that atom off, or where the whole molecule, if it ignored its neighbours, would fill most sites but leaves within a second, as the further step that uses that state up takes a second or no time. Where r²SCAN+rVV10 has a by-product leave within that second, its calculated exit is the further step, and gives no range.", "log10_of_the_precursor's_uptake_on_nitrided Si_over_that_on_SiO₂": {"r²SCAN+rVV10": ["-10.0 to -5.2", -4.0, -3.9], "rev-vdW-DF2": ["-8.6 to -4.3", -3.5, -3.5], "optB88-vdW": ["-11.0 to -6.2", -4.6, -4.4], "HSE06-D3(BJ)": ["-8.8 to -5.2", -4.9, -4.6], "ωB97M-V": ["-12.4 to -9.4", -8.2, -7.3], "spread": [5.1, 4.7, 3.8]}, "at_250_C": "By r²SCAN+rVV10, on nitrided Si the precursor is taken up by reacting (N–H* + RuCp₂ → N–Ru(C₅H₅)* + CpH), at under 10^-10 s⁻¹. On nitrided Si part of that reaction's way has no calculated top, so the rate may be too high. On SiO₂ the precursor is taken up by reacting (O–H* + RuCp₂ → O–Ru(C₅H₅)* + CpH), at under 10^-10 s⁻¹. Its calculated uptake is at least tenfold faster on SiO₂ by all 5 methods. It's under 10^-4 s⁻¹ on both by all 5 methods."}, "run_times": {"about": "Measured hours of all the calculations that this pair draws on, most of which other records share. A card is a GPU.", "programs": ["dft", "dft", "PET-MAD-S 1.6.0", "dft-python", "simple-dftd3 1.7"], "r²SCAN+rVV10": {"core_hours": 327.47}, "rev-vdW-DF2": {"core_hours": 14.54}, "optB88-vdW": {"core_hours": 16.73}, "HSE06-D3(BJ)": {"core_hours": 114.45, "card_hours": 0.06}, "ωB97M-V": {"core_hours": 189.87, "card_hours": 0.16}, "searches, and other runs": {"core_hours": 171.92, "card_hours": 0.17}}}